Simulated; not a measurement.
{"formula": "C12H12Cl4N2Pd", "space_group": "P-1", "property": "refractive index and optical absorption", "method": {"name": "r²SCAN+rVV10 by independent particles, moved to HSE06's gap, without excitons, local fields, phonons or spin–orbit coupling", "program": "dft", "known_error": "In our tests on three crystals of molecules or rare-gas atoms the refractive index was 6 to 9% too high, partly because their relaxed cells are denser than the measured ones."}, "notes": ["The onsets rest on HSE06's gap, which is too narrow in such crystals, and leave out excitons, which lower a real edge and so take back much of that error, or reverse it. In our two tests, that gap lay 0.3 and 0.4 eV above the measured edge of absorption.", "Coordinates of k are in the reciprocal axes of the conventional cell."], "caution": "Some of these results are doubtful; see the notes after them.", "structure": {"cell": {"a": 6.682, "b": 7.163, "c": 8.048, "alpha": 71.41, "beta": 74.4, "gamma": 78.68}, "sites": [["N", "2i", 0.2104, 0.536, 0.7232], ["H", "2i", 0.1287, 0.7168, 0.4873], ["H", "2i", 0.152, 0.6481, 0.7839], ["H", "2i", 0.2696, 0.4545, 0.3284], ["H", "2i", 0.3001, 0.3523, 0.9533], ["H", "2i", 0.4501, 0.1394, 0.3225], ["H", "2i", 0.4542, 0.0766, 0.8154], ["Pd", "1a", 0, 0, 0], ["C", "2i", 0.1985, 0.5704, 0.5518], ["C", "2i", 0.2777, 0.424, 0.4674], ["C", "2i", 0.2976, 0.3632, 0.8169], ["C", "2i", 0.3711, 0.2402, 0.5591], ["C", "2i", 0.3793, 0.212, 0.7383], ["C", "2i", 0.4572, 0.0924, 0.4632], ["Cl", "2i", 0.079, 0.0592, 0.2417], ["Cl", "2i", 0.2481, 0.7217, 0.0238]], "relaxed_in": "r²SCAN+rVV10", "starting_structure": "a measured one from the Crystallography Open Database"}, "values": {"refractive_index_at_long_wavelengths": 1.99, "electronic_permittivity": 3.98, "refractive_index_at_589_nm": 2.18, "refractive_index_at_589_nm_by_polarisation": {"at 22° from a": 1.79, "at 36° from c": 2.18, "at 35° from b": 2.51}, "birefringence_at_long_wavelengths": 0.547, "birefringence_at_589_nm": 0.721, "abbe_number": null, "onset_of_direct_absorption_at_1_per_μm_eV": 2.4, "onset_above_band_gap_eV": 0.06, "onset_of_direct_absorption_at_10_per_μm_eV": 2.63, "direct_absorption_at_589_nm_per_μm": 0, "efficiency_of_an_ideal_solar_cell_0.5_μm_thick_by_direct_absorption_percent": 14.0}, "ground_state": {"method": "r²SCAN+rVV10", "program": "dft", "energy_above_hull_meV_per_atom": 179, "magnetic_order": "none"}, "notes_on_the_results": {"notes": ["Every transition is moved up by 0.98 eV, which makes the least direct gap 2.38 eV, as in HSE06. The band gap in HSE06 is 2.34 eV, and without phonons nothing is absorbed between the two.", "The transition across r²SCAN+rVV10's least direct gap, at the zone-boundary point k = (0, 0, 0.5), is weak: its Kane energy 2|p|²/m is 0.25 eV, as a mean over polarisations. The first transition at that point whose mean Kane energy is 1 eV or more lies 1.14 eV higher.", "Some polarisation reaches 1 per μm at 2.38 eV, and at 2.62 eV all of them do, a spread of 0.24 eV. The first polarisation lies at 33° from c and the last at 19° from a, 85° apart.", "Up to 9 eV, the mean ε₂, smoothed by 0.1 eV, has peaks of 2.3 at 2.7 eV, 3.7 at 4.4 eV, 4.6 at 5.7 eV and 2.5 at 6.9 eV.", "The mean index rises by 0.3618 from 656 to 486 nm, for an Abbe number of 3.3, which doesn't count, since the crystal absorbs at or near those wavelengths.", "Sunlight (AM1.5G) offers 8.4 mA/cm² above the band gap of 2.34 eV, of which a film 500 nm thick on a mirror, with no reflection at its front, absorbs 7.5. With only the radiative loss of a perfect absorber with that gap, a film's efficiency would be 14.0%.", "Spin–orbit coupling, which is left out, narrows the band gap by 0.07 eV, and may move the onsets by as much.", "The remaining notes are on the crystal's structure and ground state.", "In our tests on crystals of molecules, so narrow a gap in r²SCAN+rVV10 was typically 25 to 40% narrower than HSE06's."]}, "run_times": {"this_property": ["HSE06 single point with band energies (31 atoms, 48 k-points, bands at 5 k-points): 20 s on 32 vCPUs (AMD EPYC).", "r²SCAN+rVV10 single point with independent-particle optics (31 atoms, 60 k-points, 144 bands, k·p interpolation between the k-points): 29 s on 16 vCPUs (AMD EPYC).", "r²SCAN+rVV10 single point with independent-particle optics (31 atoms, 60 k-points, 1 k-point for the optics, 44 empty bands): 21 s on 16 vCPUs (AMD EPYC).", "Together these used 24 vCPU-minutes."]}}